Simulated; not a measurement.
{"molecule": "WCp2", "what": "The cross section and rate for the ionisation of bis(cyclopentadienyl)tungsten by electrons, with its polarisability, in the gas", "formula": "C10H10W", "ligands": {"Cp": "cyclopentadienyl"}, "about": "Each species is calculated as one molecule in vacuum, in its lowest form found. Molecules are chosen to fill series, and some have never been made.", "series": ["The ions of MCp2, in the gas", "The ions of WX2, in the gas", "The ions of WCp2Hₙ, in the gas", "The ions of WCp₂₋ₙHₙ, in the gas"], "method": {"structure": "The lowest form found of the neutral, a triplet, from starts that the learned potential OrbMol-v2 proposed. It was relaxed in ωB97X-D3(BJ), in PySCF.", "cross_section": "The binary-encounter-Bethe (BEB) model of Kim and Rudd (Phys. Rev. A 50, 3954), a formula with no fitted constant, on the binding and kinetic energies of Hartree–Fock orbitals from PySCF 2.15.1. Those are in def2-TZVP. The level with the largest share (100%) of the orbital that ωB97X-D3(BJ)'s ion lacks is moved to ωB97M-V's vertical ionisation energy, as is any that lies above that, and the others keep Hartree–Fock's energies, which are often too deep. The rates depend strongly on those levels, so they're rougher than the peak. It's the total over all the ions that a collision gives, but leaves out excitation followed by autoionisation. Orbitals of like energies are listed together. Atoms beyond Ne have that basis uncontracted, and SBKJC core potentials, after Huo and Kim (Chem. Phys. Lett. 319, 576). Ionisation from those cores is left out.", "on_G₀W₀'s_levels": "The same sum, on ωB97X-D3(BJ)'s orbitals in that basis, with their binding energies from PySCF's G₀W₀ (density-fitted, by analytic continuation), and with no level moved. Each estimates a band of the photoelectron spectrum, without spin–orbit coupling, though beyond about 20 eV a real band often breaks up into satellites. Levels that DFT puts deeper than 40 eV only keep DFT's energies, and are marked so. A level's make-up is Löwdin's, in the free atoms' orbitals. Each spin has levels of its own, which only roughly stand for the ion's multiplets.", "dipole_and_polarisability": "ωB97M-V without its VV10 term, in PySCF, with all electrons in x2c-TZVPPall and diffuse functions. The polarisability is the electronic part alone, from the dipole in small static fields."}, "checks_against_measurements": ["On 1 measured peak cross section of a transition metal's compound, BEB on Hartree–Fock's levels is off by 0.30 Å² (2.0%), but that is too few to judge. BEB on G₀W₀'s levels is off by 9.7%.", "The rates, and the cross sections away from the peak, aren't checked.", "On 23 measured first photoelectron bands of transition metals' compounds (mostly closed shells), G₀W₀ is off by a mean of 0.25 eV (2.6%) and at most 0.7 eV, which passes the limit of 5% that was set beforehand. Their deeper levels aren't checked.", "On 16 measured polarisabilities (of hydrides, halides, three metallocenes and OsO4), ωB97M-V is off by a mean of 0.31 Å³ (3.6%), which passes the limit of 6% that was set beforehand, as do its trends. It had no case like this one, so this counts as unchecked."], "vertical_ionisation_energy_eV": {"ωB97M-V": 5.81, "PBE0-D3(BJ)": 5.82, "r²SCAN-D4": 5.88, "B2GP-PLYP-D3(BJ)": 5.94}, "Hartree–Fock_orbitals_[binding_eV,kinetic_eV,electrons]": [[5.8, 36.3, 1, "moved to the ionisation energy"], [7.4, 38.8, 1], [7.9, 40.8, 1], [8.2, 39.5, 1], [8.9, 29.6, 4], [10.0, 32.0, 2], [10.3, 32.5, 2], [13.5, 28.6, 2], [14.3, 36.3, 8], [15.1, 33.2, 5], [15.3, 32.8, 3], [15.5, 26.5, 2], [19.2, 26.2, 3], [19.5, 25.7, 1], [20.1, 35.5, 8], [26.2, 41.1, 8], [31.4, 40.1, 2], [32.2, 37.0, 2], [50.0, 50.2, 2], [51.1, 48.3, 1], [53.3, 48.7, 3], [90.9, 36.6, 1], [92.9, 36.1, 1], [305.7, 435.9, 20]], "BEB_cross_section_Å²": {"8 eV": 0.561, "10 eV": 1.94, "12 eV": 4.03, "15 eV": 6.97, "20 eV": 12.6, "30 eV": 20.7, "50 eV": 27.0, "70 eV": 28.1, "100 eV": 27.1, "200 eV": 21.2, "500 eV": 12.4, "1000 eV": 7.47}, "its_peak": {"eV": 70, "Å²": 28.1}, "BEB_rate_coefficient_for_Maxwellian_electrons_m³_per_s": {"kT = 2 eV": {"value": 2.4e-15, "with_the_methods'_highest_and_lowest_ionisation_energies": [2.3e-15, 2.4e-15]}, "kT = 3 eV": {"value": 1.2e-14, "with_the_methods'_highest_and_lowest_ionisation_energies": [1.2e-14, 1.2e-14]}, "kT = 5 eV": {"value": 5.5e-14, "with_the_methods'_highest_and_lowest_ionisation_energies": [5.4e-14, 5.5e-14]}, "kT = 10 eV": {"value": 2.3e-13, "with_the_methods'_highest_and_lowest_ionisation_energies": [2.3e-13, 2.3e-13]}}, "on_G₀W₀'s_levels": {"G₀W₀_levels_[binding_eV,kinetic_eV,electrons,make-up]": [[5.5, 37.4, 1, "74% W 5d, 24% C 2p"], [6.3, 38.6, 1, "79% W 5d, 20% C 2p"], [6.5, 40.2, 1, "83% W 5d"], [6.6, 38.5, 1, "78% W 5d"], [8.7, 31.1, 3, "97% C 2p"], [8.8, 31.0, 1, "96% C 2p"], [9.6, 34.3, 2, "74% C 2p, 22% W 5d"], [9.9, 34.7, 2, "72% C 2p, 24% W 5d"], [12.3, 29.6, 2, "93% C 2p"], [13.0, 36.9, 8, "78% C 2p"], [13.7, 34.3, 6, "70% C 2p, 26% H 1s"], [13.8, 25.9, 2, "85% C 2p"], [13.9, 33.2, 2, "66% C 2p, 27% H 1s"], [17.4, 26.4, 4, "54% C 2p, 30% H 1s"], [17.8, 36.4, 8, "48% C 2p, 26% C 2s"], [22.4, 41.9, 8, "55% C 2s, 29% C 2p"], [26.5, 40.7, 2, "65% C 2s, 24% C 2p"], [27.0, 37.5, 2, "58% C 2s, 24% C 2p"], [46.1, 50.1, 2, "98% W 5p", "DFT's"], [47.3, 49.2, 3, "97% W 5p", "DFT's"], [48.4, 48.6, 1, "95% W 5p", "DFT's"], [82.8, 37.0, 2, "95% W 5s", "DFT's"], [279.8, 435.4, 20, "99% C 1s", "DFT's"]], "BEB_cross_section_Å²": {"8 eV": 1.35, "10 eV": 3.23, "12 eV": 5.6, "15 eV": 9.61, "20 eV": 16.3, "30 eV": 25.5, "50 eV": 32.1, "70 eV": 32.9, "100 eV": 31.4, "200 eV": 24.3, "500 eV": 14.0, "1000 eV": 8.42}, "its_peak": {"eV": 66, "Å²": 33.0}, "BEB_rate_coefficient_for_Maxwellian_electrons_m³_per_s": {"kT = 2 eV": 3.9e-15, "kT = 3 eV": 1.8e-14, "kT = 5 eV": 7.4e-14, "kT = 10 eV": 2.9e-13}, "agreement": "Its first level, at 5.53 eV, is 5% below ωB97M-V's vertical ionisation energy without its spin–orbit shift. Its peak is 17% above that on Hartree–Fock's levels, and its rate at kT = 3 eV is 46% above theirs."}, "in_ωB97M-V": {"dipole_moment_D": 0.29, "mean_polarisability_Å³": 20.8}, "atoms_in_ωB97X-D3(BJ)_Å": "W 0.000 0.000 0.000; C -1.107 -1.843 0.896; C 0.257 -1.807 1.330; C 1.095 -1.933 0.160; C 0.224 -2.038 -0.984; C -1.125 -1.986 -0.516; H -1.984 -1.764 1.538; H 0.597 -1.761 2.364; H 2.179 -2.031 0.153; H 0.534 -2.183 -2.018; H -2.018 -2.025 -1.140; C -0.735 2.042 -0.874; C -0.722 2.147 0.542; C 0.617 1.929 0.999; C 1.444 1.687 -0.160; C 0.591 1.755 -1.321; H -1.614 2.141 -1.510; H -1.587 2.349 1.172; H 0.959 2.001 2.031; H 2.527 1.576 -0.165; H 0.907 1.656 -2.358", "run_times": ["ωB97X-D3(BJ) relaxations of a neutral species, with its vibrations, and its single points in four functionals and with spin–orbit coupling, and its ions at that structure, its Hartree–Fock orbitals and its dipole in small fields, in PySCF (21 atoms): 3,526 s on 16 vCPUs (AMD EPYC).", "ωB97X-D3(BJ) single points of a neutral and its cation, with the neutral's Hartree–Fock orbitals and G0W0 levels, in PySCF (21 atoms): 390 s on 16 vCPUs (AMD EPYC)."]}